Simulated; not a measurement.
{"formula": "Ca2MnNbO6", "space_group": "P2_1/c", "property": "electronic permittivity and Born charges", "method": {"name": "HSE06 perturbation theory, with the ions held, on the structure from r²SCAN+U (U = 1.7 eV on Mn), in its magnetic order and averaged over that order's domains", "program": "dft", "known_error": "In our tests of HSE06 on 15 magnetic insulators, beside four in which it gave no value or didn't finish, the electronic permittivity was typically 6% from the measured one, and no crystal's mean error was much over 10%, except in two compounds of Eu, whose values were 20 and 51% too high."}, "notes": ["The indices and the reflectance, at normal incidence, hold well below the gap and above the vibrations, and the polarisability is by Clausius and Mossotti's relation. A single permittivity is a mean over directions, and the single index and the reflectance follow from the mean electronic permittivity. The principal indices are listed lowest first, and the birefringence is their spread.", "Tensors have x along a and y in the plane of a and b, and a Born tensor is that of the atom at its site's listed position, with a row for each direction of the field. An element's sites are numbered in the structure's order.", "The structure's stability wasn't tested in HSE06.", "The remaining notes are on the crystal's structure and ground state.", "In our tests on oxides, the gap in r²SCAN with a U missed measured ones by 0.5 eV on average, and was about as often too wide as too narrow.", "r²SCAN+U can choose the wrong magnetic order, or give one to a crystal that really has none."], "caution": "Some of these results are doubtful; see the notes after them.", "values": {"electronic_permittivity": 4.81, "refractive_index": 2.19, "principal_refractive_indices": [2.158, 2.183, 2.238], "birefringence": 0.08, "reflectance_below_the_gap": 0.14, "electronic_polarisability_Å3_per_formula_unit": 15.6, "electronic_permittivity_tensor": [[4.7, 0, -0.12], [0, 4.76, 0], [-0.12, 0, 4.96]], "born_charges_e": [{"site": "Ca", "mean": 2.42, "tensor": [[2.45, -0.15, -0.09], [-0.2, 2.42, 0.05], [-0.02, 0.02, 2.4]]}, {"site": "Mn", "mean": 4.14, "tensor": [[3.79, -0.35, 0.3], [0.36, 3.9, 0.12], [-0.65, 0.23, 4.72]]}, {"site": "Nb", "mean": 7.27, "tensor": [[7.1, -0.46, -0.68], [0.24, 7.2, -0.04], [0.64, -0.32, 7.5]]}, {"site": "O1", "mean": -2.75, "tensor": [[-1.75, 0.02, -0.12], [-0.11, -1.56, 0.02], [-0.23, 0.11, -4.93]]}, {"site": "O2", "mean": -2.67, "tensor": [[-3.35, 1.18, 0.19], [1.24, -2.88, -0.12], [0.14, -0.07, -1.78]]}, {"site": "O3", "mean": -2.7, "tensor": [[-2.79, -1.29, 0.21], [-1.24, -3.53, 0.3], [0.12, 0.25, -1.79]]}]}, "structure": {"cell": {"a": 5.481, "b": 5.642, "c": 9.29, "beta": 125.74}, "sites": [["Ca", "4e", 0.2592, 0.0517, 0.7498], ["Mn", "2a", 0, 0, 0], ["Nb", "2d", 0.5, 0, 0.5], ["O", "4e", 0.1553, 0.0274, 0.2427], ["O", "4e", 0.254, 0.6952, 0.0457], ["O", "4e", 0.3516, 0.2104, 0.0462]], "relaxed_in": "r²SCAN+U (U = 1.7 eV on Mn)", "starting_structure": "a calculated one from the Alexandria database"}, "ground_state": {"method": "r²SCAN+U", "program": "dft", "energy_above_hull_meV_per_atom": 7, "magnetic_order": "antiferromagnetic"}, "notes_on_the_results": {"notes": ["Where the gap without exact exchange is narrow or closed, as it is here, HSE06's electronic permittivity can be far off."]}, "run_times": {"this_property": ["HSE06 single point (40 atoms, 16 k-points, spin-polarised): 20 min on 16 vCPUs (Intel Xeon).", "HSE06 DFPT permittivity and Born charges with their ground state (40 atoms, 16 k-points, further k-points of its own for the field's response, spin-polarised): 53 min on 32 vCPUs (Intel Xeon).", "Together these used 34 vCPU-hours."]}}